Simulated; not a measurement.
{"material": "amorphous Fe₇₆Ta₁₃W₁₁", "nominal_atomic_percent": {"Fe": 76.0, "Ta": 13.0, "W": 11.0}, "how_its_cells_were_made": "The learned potential PET-OMat-S 1.0 cooled 4 melts of about 100 atoms (starting temperature 1800 to 2100 K) at 14 to 47 K/ps, with its pressure corrected to DFT's, to 45% of their starting temperature, and then to 300 K in a few ps. VASP, in r²SCAN at one k-point, with collinear spin from a ferromagnetic start, then relaxed each glass's atoms and volume at 0 K. So fast a quench leaves more disorder than a real glass has, and the composition may really crystallise or unmix.", "cell": "Number 2 of 4. One cell's values scatter about the glass's.", "atoms_in_the_cell": {"Fe": 78, "Ta": 14, "W": 11}, "structure": {"method": "A learned potential's quench, relaxed in r²SCAN by VASP.", "cubic_cell_side_angstrom": 11.069, "positions_angstrom": {"Fe": [[7.13, 10.37, 0.83], [8.41, 4.67, 4.61], [10.14, 1.48, 5.98], [11.0, 3.25, 1.12], [10.6, 7.57, 2.66], [8.8, 7.68, 9.9], [4.76, 3.74, 2.36], [4.99, 6.33, 6.8], [6.54, 5.25, 3.08], [1.59, 2.72, 5.97], [4.85, 10.36, 1.71], [10.76, 4.94, 3.06], [5.94, 10.61, 8.1], [6.47, 4.29, 0.8], [3.79, 1.16, 0.45], [1.66, 7.53, 9.37], [8.15, 9.62, 8.22], [2.86, 0.87, 4.98], [4.76, 1.49, 3.21], [2.54, 3.54, 8.3], [0.21, 2.36, 7.96], [3.35, 5.87, 8.65], [4.28, 5.92, 4.04], [4.82, 4.14, 7.98], [8.43, 5.36, 9.37], [5.26, 8.29, 0.49], [9.61, 4.74, 7.26], [6.86, 8.93, 10.01], [0.4, 0.38, 3.99], [6.57, 3.52, 9.59], [8.08, 2.63, 5.67], [2.55, 2.74, 1.55], [10.88, 9.17, 4.53], [4.96, 6.08, 1.5], [3.27, 3.22, 4.12], [7.92, 0.54, 6.86], [10.64, 6.46, 9.08], [0.82, 10.95, 9.53], [6.57, 7.82, 7.72], [1.38, 7.18, 1.16], [4.64, 1.85, 9.32], [10.67, 4.01, 9.58], [2.39, 1.19, 7.71], [9.8, 0.41, 8.23], [6.78, 10.91, 3.06], [1.5, 4.74, 4.61], [1.06, 2.63, 3.39], [9.72, 2.46, 3.43], [10.51, 3.74, 5.37], [0.53, 7.99, 6.59], [7.51, 0.92, 9.65], [0.47, 0.6, 1.07], [10.25, 6.3, 4.99], [8.55, 6.46, 2.96], [11.02, 8.75, 0.25], [7.18, 2.5, 3.3], [6.05, 0.93, 5.22], [3.45, 10.9, 9.12], [4.54, 8.08, 5.15], [4.62, 10.21, 4.07], [10.22, 1.65, 10.25], [5.75, 6.13, 9.67], [1.11, 9.35, 2.47], [7.34, 6.39, 0.6], [9.54, 9.84, 6.29], [8.6, 8.62, 4.05], [8.83, 1.24, 1.44], [2.09, 9.43, 7.96], [3.27, 4.79, 6.18], [4.03, 2.3, 6.49], [8.77, 2.77, 8.27], [9.89, 10.24, 2.37], [8.6, 4.19, 2.12], [2.3, 9.54, 4.79], [5.27, 10.64, 10.46], [3.4, 6.84, 10.99], [2.85, 7.5, 6.82], [6.86, 6.69, 5.14]], "Ta": [[10.08, 5.9, 0.56], [1.77, 2.09, 10.25], [2.43, 5.15, 2.15], [4.35, 8.4, 8.97], [6.18, 1.74, 0.84], [6.24, 8.12, 3.0], [5.63, 3.83, 5.09], [0.98, 5.44, 7.24], [4.12, 4.08, 10.74], [1.65, 7.12, 4.41], [3.44, 8.17, 2.46], [8.99, 7.39, 6.91], [2.57, 9.69, 0.1], [7.15, 4.97, 7.23]], "W": [[10.61, 9.0, 8.63], [6.32, 2.2, 7.49], [6.82, 9.46, 5.73], [0.79, 10.85, 6.58], [4.06, 10.29, 6.57], [8.61, 3.32, 10.94], [8.68, 0.23, 4.38], [9.34, 10.4, 10.6], [2.64, 0.15, 2.59], [8.53, 8.42, 1.31], [1.58, 5.07, 10.51]]}}, "density": {"method": "The volume that VASP's r²SCAN gave after the learned potential's quench.", "known_error": "Against 31 measured amorphous metals it was 3% high on average, and its root-mean-square error in a change was 9%.", "g_per_cm3": 10.9}}